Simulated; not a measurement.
{"formula": "TlAgPuCl5", "space_group": "C2/c", "property": "refractive index and optical absorption", "method": {"name": "r²SCAN+rVV10 by independent particles, moved to HSE06's gap, without excitons, local fields, phonons or spin–orbit coupling", "program": "dft", "known_error": "We have no test on magnets, and in our tests on 54 other crystals with direct gaps over 1.2 eV, it missed the refractive index measured below the gap by 3% on average."}, "notes": ["Spin–orbit coupling, which is left out, splits a partly filled f shell, and may change the gap and this spectrum markedly.", "The onsets share the error of HSE06's gap. We have no test on such magnets, and in our tests on four magnetic dioxides of actinides HSE06 missed the measured gap by 0.3 eV on average.", "Coordinates of k are in the reciprocal axes of the conventional cell.", "The remaining notes are on the crystal's structure and ground state.", "A partly filled 5f shell has several states in r²SCAN, and a calculation can end in one that is up to 0.1 eV per atom above the lowest, with another gap and another ranking of the magnetic orders.", "r²SCAN puts the filled 5f levels of plutonium too high and the empty ones too low, so the real gap may be much wider than r²SCAN's, as it was by 1.5 to 2 eV in our tests of three dioxides.", "With spin–orbit coupling a gap in r²SCAN+rVV10 is usually too narrow, so it needn't be nearer the real one than the gap without.", "r²SCAN+rVV10 can choose the wrong magnetic order, or give one to a crystal that really has none."], "caution": "Some of these results are doubtful; see the notes after them.", "structure": {"cell": {"a": 8.448, "b": 11.701, "c": 9.723, "beta": 105.47}, "sites": [["Tl", "4e", 0, 0.3784, 0.25], ["Ag", "4e", 0, 0.6539, 0.25], ["Pu", "4a", 0, 0, 0], ["Cl", "4e", 0, 0.109, 0.25], ["Cl", "8f", 0.1377, 0.1947, 0.622], ["Cl", "8f", 0.191, 0.4225, 0.9822]], "relaxed_in": "r²SCAN+rVV10", "starting_structure": "a calculated one from the Alexandria database"}, "values": {"refractive_index_at_long_wavelengths": 1.82, "electronic_permittivity": 3.3, "refractive_index_at_589_nm": 1.85, "refractive_index_at_589_nm_by_polarisation": {"at 25° from c": 1.81, "at 41° from a": 1.86, "along b": 1.87}, "birefringence_at_long_wavelengths": 0.05, "birefringence_at_589_nm": 0.053, "abbe_number": 37, "onset_of_direct_absorption_at_1_per_μm_eV": 3.55, "onset_above_band_gap_eV": 0.06, "onset_of_direct_absorption_at_10_per_μm_eV": 5.98, "direct_absorption_at_589_nm_per_μm": 0, "efficiency_of_an_ideal_solar_cell_0.5_μm_thick_by_direct_absorption_percent": 0.7}, "ground_state": {"method": "r²SCAN+rVV10", "program": "dft", "energy_above_hull_meV_per_atom": 79, "magnetic_order": "ferromagnetic", "kind_of_order_is_decided_in_this_method": false}, "notes_on_the_results": {"notes": ["Every transition is moved up by 2.44 eV, which makes the least direct gap 3.49 eV, as in HSE06. That is also its band gap.", "The transition across r²SCAN+rVV10's least direct gap, at a point near k = (0.45, 0, −0.06), is forbidden or nearly so: its Kane energy 2|p|²/m is under 0.01 eV. No transition at that point up to 3.0 eV higher has a mean Kane energy of 1 eV.", "Some polarisation reaches 1 per μm at 3.51 eV, and at 3.79 eV all of them do, a spread of 0.28 eV. The first polarisation lies at 8° from c and the last along b, 90° apart. In between, the strongest absorption falls back to 0.50 per μm, at 3.71 eV.", "Up to 10 eV, the mean ε₂, smoothed by 0.1 eV, has peaks of 0.19 at 4.3 eV, 0.43 at 5.4 eV and 4.7 at 9.4 eV.", "The shift exceeds the gap that it corrects, so the strength of the absorption near the edge is uncertain. Where that absorption is strong, the index is uncertain too, even at long wavelengths. In a magnet one shift for all transitions is crude, and those within an ion's own shell, which colour many such crystals, are missing. With Tl and Pu, spin–orbit coupling could lower the edge by anything from almost nothing to about 1.2 eV, and no value from this spectrum is corrected for that. If p, d or f levels of Tl and Pu form a band edge, spin–orbit coupling mixes them, which can brighten a weak or forbidden transition, though not one that parity forbids, and can shrink the spread between polarisations. r²SCAN+rVV10 misplaces the f levels of Pu, so the transitions from or to them are unreliable.", "The remaining notes are on the crystal's structure and ground state.", "The crystal's relaxation moved far from the starting structure.", "The ground state's moments on plutonium are the spins alone, without the orbital moments that spin–orbit coupling brings. The real moments on plutonium, and their order, may be quite different, or they may vanish.", "The magnetic order is undecided, since the lowest states are too close to rank with confidence."]}, "run_times": {"this_property": ["HSE06 single point with band energies, 2 runs (16 atoms, 18 k-points, bands at 5 k-points, spin-polarised): 7.7 to 13 min each on 16 vCPUs (Intel Xeon).", "PBEsol+U single point, 2 runs (16 atoms, 9 k-points, spin-polarised): 20 to 58 s each on 4 vCPUs (Intel Xeon).", "PBEsol+U search for the lowest filling of the orbitals (16 atoms, 9 k-points, spin-polarised, light settings): 2.1 min on 4 vCPUs (Intel Xeon).", "r²SCAN+rVV10 single point with independent-particle optics, 2 runs (16 atoms, 96 k-points, spin-polarised): 4.0 min (1 k-point for the optics, 50 empty bands) and 8.9 min (106 empty bands, k·p interpolation between the k-points) on 16 vCPUs.", "Together these used 9.1 vCPU-hours."]}}